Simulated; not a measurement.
{"formula": "Sr2CoAsN", "space_group": "P4/mmm", "property": "electric field gradients and quadrupole couplings", "method": {"name": "r²SCAN", "program": "dft", "known_error": "In our tests on 74 crystals, none a known magnet or with a U, 83 quadrupole couplings lay typically 10% from the measured ones, but small ones can be far off, and in four salts with nearly degenerate d orbitals Fe's Mössbauer splittings were mostly 1.6 to 3 times too large."}, "notes": ["The gradients are for atoms at rest. Vzz is the tensor's principal value of largest size. A coupling is the size of eQVzz/h, for the isotope's tabulated quadrupole moment Q (Stone, IAEA, INDC(NDS)-0833, 2021).", "The gradients are those of the magnetic state, whose order, uneven filling of the orbitals or slight distortion can give a site a gradient or an asymmetry that the structure's symmetry forbids. Where it makes a site's atoms differ, the largest is given. An NQR line leaves out the hyperfine field of that order, which would split it.", "The remaining notes are on the crystal's structure and ground state.", "r²SCAN can give a metal moments that are too large, or that the real one lacks, and can choose the wrong order.", "r²SCAN puts the magnetic metals Cr, Fe and Co too low in energy beside many of their compounds, so this crystal's energy above the hull may be too high."], "caution": "Some of these results are doubtful; see the notes after them.", "structure": {"cell": {"a": 5.475, "c": 3.56}, "sites": [["Sr", "2e", 0, 0.5, 0.5], ["Co", "1a", 0, 0, 0], ["As", "1c", 0.5, 0.5, 0], ["N", "1b", 0, 0, 0.5]], "relaxed_in": "r²SCAN", "starting_structure": "a calculated one from the Alexandria database"}, "values": {"sites": {"Sr": {"Vzz_1e21_V_per_m2": 7.68, "asymmetry": 0.76, "isotope": "87Sr", "quadrupole_coupling_size_MHz": 56.7, "highest_NQR_line_MHz": 8.98}, "Co": {"Vzz_1e21_V_per_m2": -7.11, "asymmetry": 0.0, "isotope": "59Co", "quadrupole_coupling_size_MHz": 72.2, "highest_NQR_line_MHz": 15.5}, "As": {"Vzz_1e21_V_per_m2": 18.3, "asymmetry": 0.0, "Vzz_axis": "along c (towards a neighbouring As)", "isotope": "75As", "quadrupole_coupling_size_MHz": 138, "highest_NQR_line_MHz": 68.8}, "N": {"Vzz_1e21_V_per_m2": -2.54, "asymmetry": 0.0, "isotope": "14N", "quadrupole_coupling_size_MHz": 1.26, "highest_NQR_line_MHz": 0.941}}}, "ground_state": {"method": "r²SCAN", "program": "dft", "energy_above_hull_meV_per_atom": 61, "magnetic_order": "antiferromagnetic"}, "notes_on_the_results": {"notes": ["At As, a coarser mesh of k-points changes the gradient by 6%.", "By Löwdin's projections, As's p orbital along the axis of Vzz holds 1.07 electrons, and the two across it 1.38 each on average. These counts move charge from anions to cations, so they compare only between sites with like neighbours, and to about 0.03 electron. In our tests such counts followed large changes of a gradient, but not always those of about 10%.", "At Sr, Co and N, a coarser mesh of k-points may change the gradient by up to a quarter, or by 0.04 × 10²¹ V/m² where it is small."]}, "run_times": {"this_property": ["r²SCAN single point with electric field gradients, 2 runs (10 atoms, spin-polarised): 24 s (1,936 k-points) and 25 s (864 k-points) on 16 vCPUs.", "r²SCAN single point (10 atoms, 512 k-points, spin-polarised): 22 s on 16 vCPUs (AMD EPYC).", "Together these used 19 vCPU-minutes."]}}